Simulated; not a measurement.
{"formula": "BaSrMgSi2O7", "space_group": "P2_1", "property": "point defect", "of": {"defect": "K on Ba's site"}, "method": {"name": "r²SCAN supercell at one k-point, searched from several starting structures in PBEsol, corrected for its size, and set against HSE06's band edges", "program": "VASP 6.6.1, with our DFT code for the band edges and the permittivity, and pydefect 0.10.1 for the correction", "known_error": "Twenty-four acceptors' levels were 0.26 eV from measured ones on average, and mostly too deep, and localised holes were up to 0.8 eV too deep; formation energies were 0.5 eV off for Schottky and Frenkel pairs, nearly all in halides, and a like calculation of neutral oxygen vacancies was 0.8 eV off."}, "notes": ["Charges from +1 to −1 were calculated, in a supercell of 48 atoms whose images lie 9.6 Å apart. There, at one mean-value k-point, away from Γ, VASP relaxed nine defect structures with PBEsol, and then, with r²SCAN, the best at each charge that the defect held. A relaxation stops, often at its first step in the second functional, once it is predicted to gain under 4 meV more in the first or 8 meV in the second, and that gain is counted. One that runs out of steps may have up to 50 meV left. The size correction (after Kumagai and Oba) uses a static permittivity of 7.1 to 8.4 by axis.", "The remaining notes are on the crystal's structure and ground state.", "The gap in r²SCAN is typically 20 to 30% too narrow, by our tests."], "caution": "Some of these results are doubtful; see the notes after them.", "values": {"host_band_gap_eV": 6.3, "stable_charges": [0, -1], "further_charges_may_be_stable": true, "transition_levels": [{"charges": "0/-1", "above_valence_band_eV": 1.59, "below_conduction_band_eV": 4.71, "kind": "hole localised at the defect"}], "formation_energy_with_fermi_level_at_valence_band_top_eV": {"0": 1.33, "-1": 2.92}, "formation_energy_with_fermi_level_in_mid_gap_eV": -0.23, "growth_for_these_energies": {"favours_the_defect": "most", "chemical_potentials_from_elements_at_0_K_eV": {"K": -2.4, "Ba": -5.78}, "in_equilibrium_with": ["O₂ gas at 1000 K and 1 bar", "solid Ba₂MgSi₂O₇ from the Materials Project", "solid Sr₂MgSi₂O₇ from the Materials Project", "solid Mg₂SiO₄ from the Materials Project", "solid K₂MgSi₃O₈ (structure by analogy)", "solid K₄SrSi₃O₉ from the Materials Project"]}, "unpaired_electrons": {"0": 1, "-1": 0}, "capture_of_a_carrier": {"charge_before": 0, "captures": "electron", "zero_phonon_line_eV": 4.71, "relaxation_energy_eV": 1.25, "mean_phonon_energy_meV": 74, "huang_rhys_factor": 17.0, "classical_barrier_to_nonradiative_capture_eV": 2.38, "emission_peak_if_radiative_eV": 3.45, "emission_width_at_300_K_eV": 0.76}}, "structure": {"cell": {"a": 5.275, "b": 8.122, "c": 8.126, "beta": 90.91}, "sites": [["Ba", "2a", 0.0131, 0, 0.0881], ["Sr", "2a", 0.0042, 0.6662, 0.4162], ["Mg", "2a", 0.4979, 0.8335, 0.747], ["Si", "2a", 0.4446, 0.4708, 0.6016], ["Si", "2a", 0.4562, 0.1952, 0.8767], ["O", "2a", 0.2397, 0.6911, 0.1273], ["O", "2a", 0.2513, 0.9727, 0.4045], ["O", "2a", 0.2953, 0.4111, 0.4347], ["O", "2a", 0.3109, 0.0274, 0.8189], ["O", "2a", 0.3122, 0.642, 0.6613], ["O", "2a", 0.3357, 0.2551, 0.0503], ["O", "2a", 0.3492, 0.3333, 0.7404]], "relaxed_in": "r²SCAN", "starting_structure": "a calculated one from the Materials Project"}, "ground_state": {"method": "r²SCAN", "program": "our DFT code", "energy_above_hull_meV_per_atom": 1, "magnetic_order": "none"}, "notes_on_the_results": {"notes": ["Aligned by the mean electrostatic potential, HSE06's valence-band top lies 0.81 eV below r²SCAN's, and its conduction-band bottom 0.27 eV above r²SCAN's, whose gap is 5.22 eV with the supercell's settings. Unless it is said below, a deep level stays put while those edges move, so its depth changes by that edge's shift.", "At the level (0/−1) the hole is localised on a single O (one with 1 K, 1 Mg, 1 Si and 1 Sr neighbours). Its energy is taken from the orbital that it empties, in the distorted cell with that orbital filled, since r²SCAN would spread it out, and moves with the valence-band top from r²SCAN to HSE06. It isn't known whether the defect can turn positive, since no starting structure put a second hole into the first one's distortion.", "At a charge of −1, it has 8 O at 2.71 to 3.05 Å, where Ba had 8 O at 2.68 to 2.92 Å. At a charge of 0 the defect has the localised hole. 74% of its orbital is on one O, with 11% on another O nearby. The first O's bond to Si, of 1.62 Å, lengthens by 0.07 Å, its bond to Mg, of 1.93 Å, lengthens by 0.09 Å, its bond to Sr, of 2.69 Å, lengthens by 0.24 Å, and its bond to K, of 2.76 Å, lengthens by 0.18 Å.", "These energies put the crystal 1 meV per atom above its competing phases of other formulas, which is within the functional's error, so it is taken as level with them, which narrows the chemical potentials' range or fixes them.", "At a charge of 0 the defect can capture an electron from the conduction-band bottom, which frees 4.71 eV. The atoms then move, by 2.6 amu^½ Å in mass-weighted distance, and give 1.25 eV to phonons, so the emission peaks at 3.45 eV. Of that relaxation, 0.47 eV is the correction for the cell's size, mostly for the ions' polarisation beyond it. The motion and its forces are only those within the cell. By the forces that set off that motion, the phonons' mean energy is 74 meV, and so the Huang–Rhys factor is 17. That makes the band 0.72 eV wide at half its height in the cold, and 0.76 eV at 300 K. The two states' parabolas cross 2.4 eV up, which is the classical barrier to capture without light. Any error in HSE06's gap passes into these energies. Stiff modes rule the phonons' mean energy, so the Huang–Rhys factor is a lower bound. In our tests in GaN, this method's emission peaks were 0.15 to 0.9 eV too low.", "By this method a hole also traps itself in the perfect crystal, by 0.84 eV, so no more than the rest of its depth binds it to the defect.", "With the Fermi level at the valence-band top, the formation energy is 2.62 eV at a charge of +1. By these runs that charge is never stable, and in a larger cell the defect may not keep it.", "O₂ is taken as no richer than at 1000 K and 1 bar, and all else is at 0 K. With the Fermi level less than 3.38 eV below the conduction-band bottom its energy is below zero, so it would form until it had pushed the Fermi level back.", "Only the nearest neighbours are listed, so longer bonds may be left out. HSE06 often makes so wide a gap too narrow, by a few tenths of an eV or, in the widest, by over 2 eV, so levels may lie further from one edge or both than is given, and one just inside the true gap may be missed. The edges' error also passes into the formation energies of charged states, and of those with a shallow or localised carrier."]}, "run_times": {"this_property": ["Our DFT code, r²SCAN single point (24 atoms, 24 k-points): 21 s on 4 vCPUs (Intel Xeon).", "Our DFT code, HSE06 single point (24 atoms, 16 k-points): 82 s on 16 vCPUs (Intel Xeon).", "Our DFT code, r²SCAN single point with band energies (24 atoms, 54 k-points, bands at 4 k-points): 32 s on 4 vCPUs (Intel Xeon).", "Our DFT code, r²SCAN DFPT Γ-point phonons, permittivity and Born charges with their ground state (24 atoms, 24 k-points, further k-points of its own for the field's response): 59 s on 16 vCPUs (AMD EPYC).", "pydefect, finite-size charge corrections, 17 runs: 2 s each on 4 vCPUs, summing to 34 s.", "Its runs, timed or not, include those on the perfect crystal, and any on an element, but not those behind its hull of competing phases."]}}